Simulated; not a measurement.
{"subject": "A step of wet etching: the Si–N bond of Si(NH₂)F₂–NH₂, attacked in water by water, with 3 further water molecules", "context": "The cluster is a free molecule that stands for one site of silicon nitride, with no lattice to hold it. The etchant is met in rinses and every aqueous bath. Clusters and etchants are crossed systematically, so this needn't be a workable etch, and one step's rate isn't a film's etch rate.", "cluster_smiles": "N[Si:1](F)(F)[NH2:2]", "etchant_smiles": "[OH2:3]", "numbered_atoms": "1 is the centre, 2 leaves it, and 3 or an atom like it attacks. Protons on N, O, S and halogens are free to move, so the names are of the starting forms.", "total_charge": 0, "method": {"search": "A learned potential (OrbMol-v2), with a correction for the solvent that we fitted to DFT, searched at random for the complexes, intermediates and saddles, with protons passing directly or by way of the other molecules. It kept only paths on which the named etchant breaks the named bond, though a water may bind the centre too, and which leave the cluster's other bonds whole. So an attack by another of the molecules, on another bond or on a capping group may be faster. Most of that search ran on a quicker network that we taught to copy the potential, which then refined the lowest. All structures are closed shells, so no path by way of radicals, or of the solid's own electrons and holes, was searched.", "structures_and_vibrations": "B3LYP-D4 in PySCF, in a C-PCM continuum of water with SMD's radii (but at least 2 Å for metals), then converged the lowest candidates, followed each saddle downhill to both its ends by relaxations in short steps, and gave the vibrations, by differences of its forces. Its basis is def2-SVP on H to F, and def2-TZVP on heavier atoms without the main groups' f functions, with diffuse functions on N, chalcogens and halogens. Every structure, vibration and energy here is from DFT or beyond. ", "energies": "Final energies are single points by PySCF, in the def2-TZVPD basis with density fitting, in SMD's continuum of water at 25 °C, with SMD18's radii for Br and I and at least 2 Å for each metal. Elements past Kr have def2's scalar-relativistic core potentials, and there is no other relativity, no spin–orbit coupling and no counterpoise correction. The second continuum is C-PCM, with 1.2 times the van der Waals radii (1.32 Å for H, and at least 2.4 Å for metals) and no surface tensions. The values in a vacuum are on the same structures. There most ions with two or more negative charges don't bind their last electrons, which only the basis holds in. CCSD(T) is a composite estimate of its basis limit in a vacuum, with ωB97M-V's solvation energy added: Hartree–Fock in quadruple zeta, MP2's correlation extrapolated from triple and quadruple zeta (both by PySCF), and Psi4's DLPNO-CCSD(T) less its local MP2 in triple zeta, with its normal cut-offs, but for a tight one on pairs and looser ones on triples. The bases are jun-cc-pV(n+d)Z for H, B to F and Al to Cl, cc-pwCVnZ for the d block, and aug-cc-pwCVnZ less its highest diffuse shell for the heavier p block, with core potentials from Cu on. The d block's outer cores and the heavier p block's d shells are correlated, and other cores are frozen. On 14 small reactions of ours, the local approximation was 0.014 eV (0.6% of their mean size) from canonical CCSD(T) on average, and at most 0.04 eV (3%), and bound every complex a little too weakly.", "charges_and_bond_orders": "Charges, Wiberg's bond orders (both in intrinsic atomic orbitals) and frontier levels are ωB97M-V's in SMD. Atoms are numbered by their lines in that point's own structure, and angles are in degrees.", "free_energies": "A free energy adds to each method's energy the zero-point and thermal terms of a rigid rotor and harmonic oscillator, with Grimme's free-rotor entropy for soft modes, at 1 mol/L. Each state is the lowest arrangement that was found for it, with no symmetry number or entropy of conformers, so values are for one bond. Changes of conformer and of hydrogen bonds, the moves of protons away from an intermediate's centre or within the reactants' and products' complexes, and a metal's uptake of water are all taken to be fast.", "barriers_and_rates": "The barrier is the largest rise in free energy along the path, from the separate reactants, their complex, or any intermediate that is reached before that rise's top. B3LYP-D4, with estimated thermal terms, judges which minima off the path are so reached. But where such a minimum seemed deep enough to raise the barrier, and its way in lay within about 30 kJ/mol of that top, ωB97M-V at 25 °C settles it for all methods. Every method's barrier is along the path that is lowest by ωB97M-V, which needn't be its own lowest. Rates are Eyring's, with no tunnelling or recrossing. The continuum is that of pure water at 25 °C at every temperature, which is a rough stand-in for a hot or concentrated bath, and its own entropy is counted in the energy. Bringing molecules together costs a gas's entropy here, so a barrier from the separate reactants probably grows too fast with temperature, by roughly 15 kJ/mol in 100 K, and these rates give no reliable activation energy."}, "known_errors": "These calculations missed their check against measurements, in every method. On 31 measured rates of molecules in water, ωB97M-V's barriers are 13 kJ/mol (17%) off on average, which is over a hundredfold in rate. It orders 49 of 53 clearly different pairs of molecules' rates rightly, but its differences are about as far off as the measured ones are large. Against 19 etch rates of Si, Ge and their compounds, each taken as one site's barrier, it's 27 kJ/mol (30%) off, and orders only 16 of 21 clear pairs rightly, so it doesn't predict selectivities. Its 22 activation energies are 30 kJ/mol (51%) too low on average. No molecule tested an oxidation, fluoride's attack on Si, or any bond of Si or Ge but Si–O, and nothing tested HfO₂, ZrO₂, a low-k film or any III–V compound but AlN. For Si–N bonds, ωB97M-V's barriers are 38 kJ/mol (40%) too low on average against six etch rates of silicon nitride, and they wrongly make it faster than silica in dilute HF. In our own tests, three new searches in place of the one, with an earlier and less thorough way of following them up, moved 102 barriers by 4 kJ/mol (6%) on average, 13 of them by over 10, and by at most 26. Converging and vibrating the structures again in a triple-zeta basis on every atom moved 21 smaller cases' barriers by 1.2 kJ/mol (1.4%) on average, and by at most 4. The forces leave out the grid's response. Adding it, on a finer grid, moved 34 structures' free energies by 0.3 kJ/mol on average (0.4% of a typical barrier), and by at most 3.", "separate_reactants": {"about": "The zero of every level is the cluster alone at 1 mol/L, and the etchant together with its waters at 13.8 mol/L, which is pure water's 55.3 shared among such clusters, each in the continuum.", "cluster": {"centre": "Si2", "centre's_charge": 1.96, "centre's_neighbours": [{"atoms": "Si2–N3", "group": "NH₂, which leaves", "length_ang": 1.676, "bond_order": 0.88, "charge": -1.07, "hydrogen_bonds_accepted": 0}, {"atoms": "Si2–N1", "group": "NH₂", "length_ang": 1.676, "bond_order": 0.88, "charge": -1.07, "hydrogen_bonds_accepted": 0, "angle_from_the_leaving_atom": 113}, {"atoms": "Si2–F4", "group": "F", "length_ang": 1.619, "bond_order": 0.61, "charge": -0.59, "hydrogen_bonds_accepted": 0, "angle_from_the_leaving_atom": 105}, {"atoms": "Si2–F5", "group": "F", "length_ang": 1.619, "bond_order": 0.61, "charge": -0.59, "hydrogen_bonds_accepted": 0, "angle_from_the_leaving_atom": 116}], "highest_filled_eV": -10.347, "lowest_empty_eV": 0.839}, "etchant_with_its_waters": {"molecules": "4 H₂O", "highest_filled_eV": -11.552}}, "mechanism": "associative: the centre takes a new group, and the bond breaks afterwards", "lowest_path_found": [{"point": "the reactants' complex", "molecules": "SiH₄N₂F₂ + 4 H₂O", "free_energy_at_25_C_kJ_per_mol": {"ωB97M-V": 21.5, "PBE0-D3(BJ)": 17.8, "r²SCAN-D4": 17.1, "LC-ωPBE-D3(BJ)": 22.9, "CCSD(T)": 24.1, "ωB97M-V in C-PCM": 24.5}, "energy_without_thermal_terms_by_ωB97M-V_kJ_per_mol": -24.8, "centre": "Si2", "centre's_charge": 1.96, "centre's_neighbours": [{"atoms": "Si2–N5", "group": "NH₂, which leaves", "length_ang": 1.672, "bond_order": 0.89, "charge": -1.07, "hydrogen_bonds_accepted": 0}, {"atoms": "Si2–N1", "group": "NH₂", "length_ang": 1.695, "bond_order": 0.83, "charge": -1.04, "hydrogen_bonds_accepted": 1, "angle_from_the_leaving_atom": 112}, {"atoms": "Si2–F3", "group": "F", "length_ang": 1.615, "bond_order": 0.62, "charge": -0.59, "hydrogen_bonds_accepted": 0, "angle_from_the_leaving_atom": 107}, {"atoms": "Si2–F4", "group": "F", "length_ang": 1.616, "bond_order": 0.61, "charge": -0.59, "hydrogen_bonds_accepted": 0, "angle_from_the_leaving_atom": 116}]}, {"point": "saddle 1", "what": "Between the two ends of its descents, Si2–O6 forms.", "unstable_mode_per_cm": "42i", "that_mode_mostly_changes": ["Si2–O6"], "free_energy_at_25_C_kJ_per_mol": {"ωB97M-V": 31.5, "PBE0-D3(BJ)": 29.3, "r²SCAN-D4": 27.6, "LC-ωPBE-D3(BJ)": 33.6, "CCSD(T)": 35.0, "ωB97M-V in C-PCM": 36.4}, "energy_without_thermal_terms_by_ωB97M-V_kJ_per_mol": -17.2, "note": "By ωB97M-V, with the thermal terms, it lies under a neighbouring minimum, and so is no barrier from that side.", "centre": "Si2", "centre's_charge": 1.97, "centre's_neighbours": [{"atoms": "Si2–N5", "group": "NH₂, which leaves", "length_ang": 1.695, "bond_order": 0.82, "charge": -1.04, "hydrogen_bonds_accepted": 1}, {"atoms": "Si2–N1", "group": "NH₂", "length_ang": 1.7, "bond_order": 0.81, "charge": -1.03, "hydrogen_bonds_accepted": 1, "angle_from_the_leaving_atom": 115}, {"atoms": "Si2–F3", "group": "F", "length_ang": 1.615, "bond_order": 0.62, "charge": -0.58, "hydrogen_bonds_accepted": 0, "angle_from_the_leaving_atom": 113}, {"atoms": "Si2–F4", "group": "F", "length_ang": 1.613, "bond_order": 0.63, "charge": -0.59, "hydrogen_bonds_accepted": 0, "angle_from_the_leaving_atom": 107}, {"atoms": "Si2–O6", "group": "OH₂", "length_ang": 3.097, "bond_order": 0.04, "charge": -0.82, "hydrogen_bonds_accepted": 0, "angle_from_the_leaving_atom": 70}]}, {"point": "intermediate 1", "what": "an adduct", "molecules": "SiH₆N₂OF₂ + 3 H₂O", "free_energy_at_25_C_kJ_per_mol": {"ωB97M-V": 33.2, "PBE0-D3(BJ)": 29.4, "r²SCAN-D4": 25.4, "LC-ωPBE-D3(BJ)": 32.7, "CCSD(T)": 39.3, "ωB97M-V in C-PCM": 37.9}, "energy_without_thermal_terms_by_ωB97M-V_kJ_per_mol": -29.2, "centre": "Si2", "centre's_charge": 1.9, "centre's_neighbours": [{"atoms": "Si2–N5", "group": "NH₂, which leaves", "length_ang": 1.725, "bond_order": 0.78, "charge": -1.02, "hydrogen_bonds_accepted": 1}, {"atoms": "Si2–N1", "group": "NH₂", "length_ang": 1.73, "bond_order": 0.77, "charge": -1.02, "hydrogen_bonds_accepted": 1, "angle_from_the_leaving_atom": 124}, {"atoms": "Si2–F3", "group": "F", "length_ang": 1.64, "bond_order": 0.59, "charge": -0.6, "hydrogen_bonds_accepted": 0, "angle_from_the_leaving_atom": 118}, {"atoms": "Si2–F4", "group": "F", "length_ang": 1.68, "bond_order": 0.53, "charge": -0.64, "hydrogen_bonds_accepted": 0, "angle_from_the_leaving_atom": 95}, {"atoms": "Si2–O6", "group": "OH₂", "length_ang": 1.985, "bond_order": 0.34, "charge": -0.72, "hydrogen_bonds_accepted": 0, "angle_from_the_leaving_atom": 85}]}, {"point": "saddle 2", "what": "Between the two ends of its descents, H18 moves from O6 to O8.", "unstable_mode_per_cm": "329i", "that_mode_mostly_changes": ["O6–H18", "O8–H18"], "free_energy_at_25_C_kJ_per_mol": {"ωB97M-V": 37.2, "PBE0-D3(BJ)": 30.0, "r²SCAN-D4": 22.2, "LC-ωPBE-D3(BJ)": 32.0, "CCSD(T)": 46.3, "ωB97M-V in C-PCM": 41.2}, "energy_without_thermal_terms_by_ωB97M-V_kJ_per_mol": -7.9, "note": "By ωB97M-V, with the thermal terms, it lies under a neighbouring minimum, and so is no barrier from that side.", "centre": "Si2", "centre's_charge": 1.88, "centre's_neighbours": [{"atoms": "Si2–N5", "group": "NH₂, which leaves", "length_ang": 1.753, "bond_order": 0.71, "charge": -1.01, "hydrogen_bonds_accepted": 1}, {"atoms": "Si2–N1", "group": "NH₂", "length_ang": 1.714, "bond_order": 0.82, "charge": -1.05, "hydrogen_bonds_accepted": 0, "angle_from_the_leaving_atom": 127}, {"atoms": "Si2–F3", "group": "F", "length_ang": 1.715, "bond_order": 0.47, "charge": -0.67, "hydrogen_bonds_accepted": 0, "angle_from_the_leaving_atom": 91}, {"atoms": "Si2–F4", "group": "F", "length_ang": 1.727, "bond_order": 0.47, "charge": -0.67, "hydrogen_bonds_accepted": 0, "angle_from_the_leaving_atom": 91}, {"atoms": "Si2–O6", "group": "OH", "length_ang": 1.744, "bond_order": 0.55, "charge": -0.78, "hydrogen_bonds_accepted": 1, "angle_from_the_leaving_atom": 115}], "other_changing_bonds": [{"atoms": "O6–H18", "length_ang": 1.247, "bond_order": 0.37}, {"atoms": "O8–H18", "length_ang": 1.165, "bond_order": 0.46}], "other_imaginary_modes_counted_as_real_per_cm": ["9i"]}, {"point": "intermediate 2", "what": "an adduct", "molecules": "SiH₅N₂OF₂⁻ + H₃O⁺ + 2 H₂O", "free_energy_at_25_C_kJ_per_mol": {"ωB97M-V": 41.2, "PBE0-D3(BJ)": 34.5, "r²SCAN-D4": 26.2, "LC-ωPBE-D3(BJ)": 38.8, "CCSD(T)": 49.7, "ωB97M-V in C-PCM": 48.1}, "energy_without_thermal_terms_by_ωB97M-V_kJ_per_mol": -19.8, "centre": "Si2", "centre's_charge": 1.87, "centre's_neighbours": [{"atoms": "Si2–N5", "group": "NH₂, which leaves", "length_ang": 1.762, "bond_order": 0.7, "charge": -1.01, "hydrogen_bonds_accepted": 1}, {"atoms": "Si2–N1", "group": "NH₂", "length_ang": 1.714, "bond_order": 0.82, "charge": -1.05, "hydrogen_bonds_accepted": 0, "angle_from_the_leaving_atom": 126}, {"atoms": "Si2–F3", "group": "F", "length_ang": 1.728, "bond_order": 0.47, "charge": -0.67, "hydrogen_bonds_accepted": 0, "angle_from_the_leaving_atom": 91}, {"atoms": "Si2–F4", "group": "F", "length_ang": 1.752, "bond_order": 0.44, "charge": -0.64, "hydrogen_bonds_accepted": 1, "angle_from_the_leaving_atom": 90}, {"atoms": "Si2–O7", "group": "OH", "length_ang": 1.722, "bond_order": 0.61, "charge": -0.86, "hydrogen_bonds_accepted": 1, "angle_from_the_leaving_atom": 114}]}, {"point": "saddle 3", "what": "Between the two ends of its descents, H18 moves from O8 to N5 and H21 moves from O9 to O8.", "unstable_mode_per_cm": "737i", "that_mode_mostly_changes": ["O8–H21", "O9–H21"], "free_energy_at_25_C_kJ_per_mol": {"ωB97M-V": 35.5, "PBE0-D3(BJ)": 25.9, "r²SCAN-D4": 16.6, "LC-ωPBE-D3(BJ)": 28.9, "CCSD(T)": 45.5, "ωB97M-V in C-PCM": 41.0}, "energy_without_thermal_terms_by_ωB97M-V_kJ_per_mol": -8.1, "note": "By ωB97M-V, with the thermal terms, it lies under a neighbouring minimum, and so is no barrier from that side.", "centre": "Si2", "centre's_charge": 1.88, "centre's_neighbours": [{"atoms": "Si2–N5", "group": "NH₂, which leaves", "length_ang": 1.785, "bond_order": 0.65, "charge": -0.97, "hydrogen_bonds_accepted": 1}, {"atoms": "Si2–N1", "group": "NH₂", "length_ang": 1.715, "bond_order": 0.82, "charge": -1.05, "hydrogen_bonds_accepted": 0, "angle_from_the_leaving_atom": 125}, {"atoms": "Si2–F3", "group": "F", "length_ang": 1.722, "bond_order": 0.47, "charge": -0.67, "hydrogen_bonds_accepted": 0, "angle_from_the_leaving_atom": 90}, {"atoms": "Si2–F4", "group": "F", "length_ang": 1.737, "bond_order": 0.46, "charge": -0.68, "hydrogen_bonds_accepted": 0, "angle_from_the_leaving_atom": 90}, {"atoms": "Si2–O6", "group": "OH", "length_ang": 1.712, "bond_order": 0.63, "charge": -0.88, "hydrogen_bonds_accepted": 1, "angle_from_the_leaving_atom": 114}], "other_changing_bonds": [{"atoms": "N5–H18", "length_ang": 1.526, "bond_order": 0.26}, {"atoms": "O8–H18", "length_ang": 1.076, "bond_order": 0.59}, {"atoms": "O8–H21", "length_ang": 1.228, "bond_order": 0.41}, {"atoms": "O9–H21", "length_ang": 1.193, "bond_order": 0.44}], "other_imaginary_modes_counted_as_real_per_cm": ["32i"]}, {"point": "intermediate 3", "what": "an adduct", "molecules": "SiH₆N₂OF₂ + 3 H₂O", "free_energy_at_25_C_kJ_per_mol": {"ωB97M-V": -31.1, "PBE0-D3(BJ)": -33.5, "r²SCAN-D4": -38.0, "LC-ωPBE-D3(BJ)": -33.5, "CCSD(T)": -29.0, "ωB97M-V in C-PCM": -27.1}, "energy_without_thermal_terms_by_ωB97M-V_kJ_per_mol": -95.3, "note": "It's the same molecule as intermediate 4, but for its conformer and any protons away from the centre, with a like group named as the one that leaves. So no saddle need be crossed between them.", "centre": "Si2", "centre's_charge": 1.92, "centre's_neighbours": [{"atoms": "Si2–N5", "group": "NH₃, which leaves", "length_ang": 1.953, "bond_order": 0.44, "charge": -0.78, "hydrogen_bonds_accepted": 0}, {"atoms": "Si2–N1", "group": "NH₂", "length_ang": 1.726, "bond_order": 0.78, "charge": -1.03, "hydrogen_bonds_accepted": 1, "angle_from_the_leaving_atom": 90}, {"atoms": "Si2–F3", "group": "F", "length_ang": 1.645, "bond_order": 0.58, "charge": -0.61, "hydrogen_bonds_accepted": 0, "angle_from_the_leaving_atom": 87}, {"atoms": "Si2–F4", "group": "F", "length_ang": 1.694, "bond_order": 0.52, "charge": -0.64, "hydrogen_bonds_accepted": 0, "angle_from_the_leaving_atom": 178}, {"atoms": "Si2–O9", "group": "OH", "length_ang": 1.676, "bond_order": 0.69, "charge": -0.89, "hydrogen_bonds_accepted": 1, "angle_from_the_leaving_atom": 86}]}, {"point": "saddle 4", "what": "Between the two ends of its descents, Si2–N5 breaks.", "unstable_mode_per_cm": "83i", "that_mode_mostly_changes": ["Si2–N5"], "free_energy_at_25_C_kJ_per_mol": {"ωB97M-V": -9.0, "PBE0-D3(BJ)": -10.9, "r²SCAN-D4": -16.2, "LC-ωPBE-D3(BJ)": -6.1, "CCSD(T)": -7.0, "ωB97M-V in C-PCM": -10.2}, "energy_without_thermal_terms_by_ωB97M-V_kJ_per_mol": -52.7, "centre": "Si2", "centre's_charge": 2.01, "centre's_neighbours": [{"atoms": "Si2–N5", "group": "NH₃, which leaves", "length_ang": 3.172, "bond_order": 0.04, "charge": -0.87, "hydrogen_bonds_accepted": 0}, {"atoms": "Si2–N1", "group": "NH₂", "length_ang": 1.699, "bond_order": 0.8, "charge": -1.04, "hydrogen_bonds_accepted": 1, "angle_from_the_leaving_atom": 71}, {"atoms": "Si2–F3", "group": "F", "length_ang": 1.613, "bond_order": 0.62, "charge": -0.59, "hydrogen_bonds_accepted": 0, "angle_from_the_leaving_atom": 174}, {"atoms": "Si2–F4", "group": "F", "length_ang": 1.612, "bond_order": 0.62, "charge": -0.59, "hydrogen_bonds_accepted": 0, "angle_from_the_leaving_atom": 76}, {"atoms": "Si2–O9", "group": "OH", "length_ang": 1.599, "bond_order": 0.84, "charge": -0.94, "hydrogen_bonds_accepted": 0, "angle_from_the_leaving_atom": 79}]}, {"point": "the products' complex", "molecules": "SiH₅NO₂F₂ + NH₃ + 2 H₂O", "free_energy_at_25_C_kJ_per_mol": {"ωB97M-V": -73.9, "PBE0-D3(BJ)": -72.8, "r²SCAN-D4": -82.1, "LC-ωPBE-D3(BJ)": -74.7, "CCSD(T)": -73.2, "ωB97M-V in C-PCM": -71.6}, "energy_without_thermal_terms_by_ωB97M-V_kJ_per_mol": -127.8, "centre": "Si2", "centre's_charge": 1.95, "centre's_neighbours": [{"atoms": "Si2–N5", "group": "NH₃, which leaves", "length_ang": 3.818, "bond_order": 0, "charge": -0.82, "hydrogen_bonds_accepted": 1}, {"atoms": "Si2–N1", "group": "NH₃", "length_ang": 1.948, "bond_order": 0.44, "charge": -0.78, "hydrogen_bonds_accepted": 0}, {"atoms": "Si2–F3", "group": "F", "length_ang": 1.698, "bond_order": 0.53, "charge": -0.64, "hydrogen_bonds_accepted": 0}, {"atoms": "Si2–F4", "group": "F", "length_ang": 1.647, "bond_order": 0.57, "charge": -0.61, "hydrogen_bonds_accepted": 0}, {"atoms": "Si2–O6", "group": "OH", "length_ang": 1.644, "bond_order": 0.75, "charge": -0.93, "hydrogen_bonds_accepted": 1}, {"atoms": "Si2–O7", "group": "OH", "length_ang": 1.667, "bond_order": 0.71, "charge": -0.93, "hydrogen_bonds_accepted": 0}]}], "barrier": {"at_25_C_kJ_per_mol": {"ωB97M-V": 41.2, "PBE0-D3(BJ)": 34.5, "r²SCAN-D4": 27.6, "LC-ωPBE-D3(BJ)": 38.8, "CCSD(T)": 49.7, "ωB97M-V in C-PCM": 48.1}, "range_over_the_methods_kJ_per_mol": 22.1, "that_range_as_percent_of_ωB97M-V's_barrier": 54, "by_ωB97M-V_it_runs": "from the separate reactants to intermediate 2", "its_parts_by_ωB97M-V_kJ_per_mol": {"energy_in_a_vacuum": -15.0, "the_continuum": -4.8, "zero_point_energy": 13.6, "thermal_enthalpy": -4.9, "minus_T_times_entropy": 52.2}, "the_same_rise_by_the_structures'_B3LYP-D4_kJ_per_mol": 37.8}, "rates": [{"celsius": 25, "barrier_by_ωB97M-V_kJ_per_mol": 41.2, "log10_of_the_rate_per_second_in_pure_water": {"ωB97M-V": 5.6, "PBE0-D3(BJ)": 6.7, "r²SCAN-D4": 8.0, "LC-ωPBE-D3(BJ)": 6.0, "CCSD(T)": 4.1, "ωB97M-V in C-PCM": 4.4}}, {"celsius": 80, "barrier_by_ωB97M-V_kJ_per_mol": 51.2, "log10_of_the_rate_per_second_in_pure_water": {"ωB97M-V": 5.3, "PBE0-D3(BJ)": 6.3, "r²SCAN-D4": 7.5, "LC-ωPBE-D3(BJ)": 5.6, "CCSD(T)": 4.0, "ωB97M-V in C-PCM": 4.3}}, {"celsius": 160, "barrier_by_ωB97M-V_kJ_per_mol": 65.9, "log10_of_the_rate_per_second_in_pure_water": {"ωB97M-V": 5.0, "PBE0-D3(BJ)": 5.8, "r²SCAN-D4": 6.8, "LC-ωPBE-D3(BJ)": 5.3, "CCSD(T)": 4.0, "ωB97M-V in C-PCM": 4.2}}], "other_minima": [{"point": "intermediate 4", "what": "an adduct", "molecules": "SiH₆N₂OF₂ + 3 H₂O", "free_energy_at_25_C_kJ_per_mol": {"ωB97M-V": -30.4, "PBE0-D3(BJ)": -32.7, "r²SCAN-D4": -37.3, "LC-ωPBE-D3(BJ)": -32.8, "CCSD(T)": -28.4, "ωB97M-V in C-PCM": -26.3}, "energy_without_thermal_terms_by_ωB97M-V_kJ_per_mol": -95.5, "note": "It's the same molecule as intermediate 3, but for its conformer and any protons away from the centre, with a like group named as the one that leaves. So no saddle need be crossed between them.", "centre": "Si2", "centre's_charge": 1.92, "centre's_neighbours": [{"atoms": "Si2–N5", "group": "NH₂, which leaves", "length_ang": 1.726, "bond_order": 0.78, "charge": -1.03, "hydrogen_bonds_accepted": 1}, {"atoms": "Si2–N1", "group": "NH₃", "length_ang": 1.953, "bond_order": 0.44, "charge": -0.78, "hydrogen_bonds_accepted": 0, "angle_from_the_leaving_atom": 90}, {"atoms": "Si2–F3", "group": "F", "length_ang": 1.694, "bond_order": 0.52, "charge": -0.64, "hydrogen_bonds_accepted": 0, "angle_from_the_leaving_atom": 92}, {"atoms": "Si2–F4", "group": "F", "length_ang": 1.645, "bond_order": 0.58, "charge": -0.61, "hydrogen_bonds_accepted": 0, "angle_from_the_leaving_atom": 121}, {"atoms": "Si2–O6", "group": "OH", "length_ang": 1.675, "bond_order": 0.69, "charge": -0.89, "hydrogen_bonds_accepted": 1, "angle_from_the_leaving_atom": 124}]}], "net_reaction": {"about": "That bond's reaction with the neutral reagent, between separate molecules in the continuum with no explicit water, each at 1 mol/L but for water, which is pure. Against eight measured equilibria, ωB97M-V's net reactions are 28 kJ/mol (109%) too favourable for the four in which HF replaces a borate's OH, and 6 (47%) off on average for the rest.", "smiles": "N[Si](N)(F)F + O >> N + N[Si](O)(F)F", "free_energy_at_25_C_kJ_per_mol": {"ωB97M-V": -37.9, "PBE0-D3(BJ)": -35.7, "r²SCAN-D4": -40.7, "LC-ωPBE-D3(BJ)": -34.4, "CCSD(T)": -38.5, "ωB97M-V in C-PCM": -43.6}, "energy_without_thermal_terms_by_ωB97M-V_kJ_per_mol": -27.9}, "other_saddles_or_held_points": {"about": "These are the structures' own B3LYP-D4 energies, with no thermal terms, above the reactants' complex. None is on the paths above.", "list": [{"between": ["an adduct", "an adduct"], "is_a_saddle": true, "energy_kJ_per_mol": -13.4, "changing_bonds_ang": ["O–H 1.04", "O–H 1.50", "O–H 1.15", "O–H 1.28"]}, {"between": ["intermediate 4", "an adduct"], "is_a_saddle": true, "energy_kJ_per_mol": -13.2, "changing_bonds_ang": ["N–H 1.26", "O–H 1.26"]}, {"between": ["the products' complex", "an adduct"], "is_a_saddle": true, "energy_kJ_per_mol": -11.9, "changing_bonds_ang": ["Si–N 2.88"]}, {"between": ["intermediate 3", "an adduct"], "is_a_saddle": true, "energy_kJ_per_mol": -11.3, "changing_bonds_ang": ["N–H 1.26", "O–H 1.26"]}, {"between": ["intermediate 4", "an adduct"], "is_a_saddle": true, "energy_kJ_per_mol": -6.6, "changing_bonds_ang": ["N–H 1.23", "O–H 1.57", "O–H 1.29", "O–H 1.02"]}, {"between": ["intermediate 4", "intermediate 2"], "is_a_saddle": true, "energy_kJ_per_mol": 7.3, "changing_bonds_ang": ["N–H 1.55", "O–H 1.20", "O–H 1.23", "O–H 1.07"]}, {"between": ["intermediate 3", "intermediate 1"], "is_a_saddle": true, "energy_kJ_per_mol": 21.3, "changing_bonds_ang": ["N–H 1.74", "O–H 1.46", "O–H 1.28", "O–H 1.15", "O–H 1.06"]}, {"between": ["intermediate 4", "intermediate 1"], "is_a_saddle": true, "energy_kJ_per_mol": 21.7, "changing_bonds_ang": ["N–H 1.61", "O–H 1.05", "O–H 1.30", "O–H 1.50", "O–H 1.04", "O–H 1.14"]}]}, "starts_in_the_search": 9339, "series": ["Si–NH₂, with NH₂ or F on the centre, in which what changes is the number of F groups on the centre", "Si(NH₂)F₂–NH₂ with each etchant"], "structures_ang": {"the separate cluster": ["N -0.305 1.203 0.773", "Si 0.489 -0.055 0.002", "N -0.561 -1.105 -0.774", "F 1.579 0.360 -1.120", "F 1.455 -0.704 1.128", "H -1.067 1.712 0.331", "H 0.102 1.713 1.554", "H -1.418 -1.436 -0.336", "H -0.275 -1.687 -1.558"], "the reactants' complex": ["N -1.947 0.499 1.307", "Si -1.578 -1.112 0.932", "F -2.589 -2.215 1.540", "F -0.227 -1.424 1.761", "N -1.518 -1.379 -0.717", "O 0.202 2.107 0.133", "O 2.153 -1.049 -0.931", "O 2.375 0.716 1.176", "O 0.329 0.620 -2.145", "H -2.778 0.914 0.884", "H -1.853 0.812 2.274", "H -0.993 -0.764 -1.342", "H -1.666 -2.304 -1.115", "H 0.997 1.707 0.559", "H -0.553 1.628 0.544", "H 1.658 -1.838 -0.662", "H 1.506 -0.510 -1.448", "H 3.238 1.153 1.119", "H 2.378 0.040 0.454", "H 0.276 1.271 -1.396", "H 0.590 1.131 -2.926"], "saddle 1": ["N -0.404 1.489 -0.343", "Si 1.209 1.152 -0.764", "F 1.523 1.507 -2.307", "F 2.112 2.233 0.020", "N 1.768 -0.379 -0.296", "O -0.336 -1.049 -2.301", "O -1.866 -1.799 -0.128", "O -0.829 1.252 2.483", "O 0.018 -1.341 1.821", "H -1.093 0.778 -0.591", "H -0.764 2.407 -0.613", "H 2.725 -0.434 0.056", "H 1.581 -1.150 -0.936", "H -0.910 -0.569 -2.915", "H -0.936 -1.351 -1.577", "H -2.139 -2.728 -0.105", "H -1.229 -1.695 0.624", "H -0.659 1.450 1.529", "H -0.168 1.770 2.968", "H 0.690 -1.048 1.162", "H -0.294 -0.495 2.213"], "intermediate 1": ["N 0.054 1.637 0.404", "Si -0.766 1.051 -1.002", "F -2.153 1.823 -1.411", "F 0.177 1.961 -2.054", "N -0.410 -0.453 -1.766", "O -1.944 -0.020 0.184", "O 1.353 -1.963 -0.075", "O -0.791 -1.876 1.581", "O 2.482 0.304 1.038", "H 0.488 2.554 0.305", "H -0.408 1.571 1.309", "H 0.033 -0.401 -2.682", "H -1.120 -1.184 -1.762", "H -1.515 -0.726 0.779", "H -2.561 0.489 0.735", "H 0.812 -1.466 -0.740", "H 1.907 -1.254 0.327", "H -0.515 -1.571 2.459", "H 0.052 -1.993 1.063", "H 1.647 0.784 0.789", "H 3.180 0.732 0.519"], "saddle 2": ["N -3.139 0.347 -0.559", "Si -1.568 -0.106 -0.043", "F -0.876 0.363 -1.541", "F -2.142 -0.469 1.545", "N -0.831 -1.693 -0.163", "O -0.553 1.110 0.687", "O 3.084 0.276 -0.502", "O 1.369 2.170 -0.313", "O 1.781 -1.710 0.741", "H -3.348 0.604 -1.518", "H -3.968 0.190 0.005", "H -0.668 -2.035 -1.110", "H -1.270 -2.430 0.387", "H 0.816 -1.681 0.452", "H -0.563 1.147 1.655", "H 2.625 -0.493 -0.056", "H 3.233 -0.003 -1.419", "H 0.438 1.670 0.178", "H 1.722 2.847 0.289", "H 2.090 1.444 -0.413", "H 1.765 -1.548 1.696"], "intermediate 2": ["N -2.037 2.148 0.714", "Si -0.783 0.981 0.743", "F -0.406 1.354 2.387", "F -1.078 0.608 -0.943", "N -0.954 -0.728 1.140", "O 0.435 -0.538 -2.842", "O 0.815 1.426 0.283", "O 1.406 -2.075 0.774", "O 2.166 -0.358 -0.929", "H -2.315 2.679 1.533", "H -2.626 2.312 -0.095", "H -1.208 -0.920 2.108", "H -1.578 -1.254 0.529", "H -0.248 -0.164 -2.240", "H 0.135 -1.437 -3.050", "H 1.329 1.772 1.028", "H 1.687 0.432 -0.460", "H 0.513 -1.618 0.941", "H 1.192 -2.956 0.430", "H 1.598 -0.515 -1.761", "H 1.955 -1.150 -0.292"], "saddle 3": ["N -1.944 2.486 -0.045", "Si -0.652 1.399 0.257", "F -1.485 0.116 -0.533", "F 0.261 2.653 1.038", "N -0.496 0.382 1.715", "O 0.618 1.192 -0.873", "O -0.058 -2.924 -2.047", "O 1.379 -1.400 1.466", "O 1.660 -1.212 -0.926", "H -2.812 2.203 -0.488", "H -1.954 3.443 0.291", "H -1.303 -0.223 1.874", "H -0.328 0.911 2.572", "H 1.269 -0.289 -1.034", "H 1.337 1.828 -0.742", "H 0.053 -3.020 -3.007", "H -0.962 -2.588 -1.937", "H 0.632 -0.640 1.615", "H 2.182 -1.104 1.924", "H 1.027 -1.845 -1.372", "H 1.575 -1.368 0.254"], "intermediate 3": ["N 1.168 -0.631 -1.557", "Si -0.511 -0.232 -1.555", "F -1.176 0.648 -2.775", "F -0.931 -1.685 -2.319", "N -0.108 1.468 -0.683", "O 1.067 0.928 2.020", "O -1.664 0.378 2.344", "O 1.907 -1.561 1.039", "O -1.533 -0.530 -0.260", "H 1.471 -1.380 -2.177", "H 1.876 0.100 -1.519", "H -0.962 2.001 -0.493", "H 0.485 2.074 -1.260", "H 1.395 0.035 1.766", "H 0.373 1.349 0.228", "H -2.227 1.166 2.382", "H 0.130 0.776 2.276", "H 1.610 -1.336 0.120", "H 1.317 -2.274 1.327", "H -1.692 0.088 1.402", "H -1.995 -1.381 -0.306"], "saddle 4": ["N -1.055 0.547 -1.411", "Si 0.347 1.506 -1.427", "F -0.166 3.023 -1.614", "F 1.268 1.315 -2.737", "N 1.205 -1.547 -1.345", "O 1.540 -0.302 1.746", "O -0.935 -1.178 2.390", "O -2.418 0.693 1.073", "O 1.270 1.489 -0.122", "H -1.789 0.793 -2.079", "H -0.843 -0.452 -1.467", "H 2.179 -1.245 -1.282", "H 1.039 -2.147 -0.534", "H -1.121 -1.131 3.340", "H 2.068 -1.069 1.478", "H -2.274 1.583 1.429", "H -1.515 -0.488 1.975", "H -1.948 0.691 0.197", "H 1.146 -2.151 -2.168", "H 1.348 0.740 0.550", "H 0.654 -0.669 2.009"], "the products' complex": ["N -1.091 1.433 0.671", "Si -1.027 -0.506 0.850", "F -1.092 -2.198 0.976", "F -2.172 -0.539 -0.334", "N 2.060 -2.675 0.261", "O 0.555 -0.458 0.406", "O -1.539 -0.278 2.419", "O 1.783 1.315 -1.331", "O -0.735 2.337 -2.167", "H -0.376 1.893 1.243", "H -1.993 1.811 0.974", "H 1.732 -3.327 -0.455", "H 3.034 -2.456 0.035", "H -1.186 1.833 -2.863", "H 1.083 -1.331 0.362", "H -1.666 -1.098 2.918", "H 0.994 1.741 -1.722", "H 2.073 -3.193 1.143", "H 1.394 0.679 -0.688", "H -0.949 1.749 -0.301", "H -0.883 3.268 -2.397"], "intermediate 4": ["N 1.179 0.850 0.702", "Si 1.034 -1.097 0.656", "F 0.906 -2.786 0.688", "F 2.218 -1.127 1.798", "N 1.412 -1.084 -1.028", "O -0.516 -0.892 1.258", "O -0.971 2.023 -1.032", "O -2.306 1.201 1.298", "O -0.964 -0.393 -2.462", "H 0.982 1.217 1.638", "H 0.517 1.318 0.056", "H 1.924 -0.306 -1.441", "H -0.176 -0.728 -1.962", "H -1.048 1.209 -1.581", "H -0.998 -1.719 1.408", "H -1.536 1.842 -0.249", "H -1.664 0.456 1.367", "H 1.708 -1.961 -1.452", "H -2.124 1.762 2.067", "H 2.120 1.177 0.459", "H -1.696 -0.965 -2.188"]}, "run_times": ["search by a learned potential (OrbMol-v2) plus a model of solvation, 2 runs (12 to 21 atoms): 287 to 1,246 s each on 16 vCPUs (AMD EPYC).", "convergence of saddles, with the descents to their ends, by B3LYP-D4 in C-PCM water, in PySCF, 12 runs (21 atoms): 187 to 486 s each on 8 vCPUs (AMD EPYC, Intel Xeon).", "relaxation of the lowest candidates by B3LYP-D4 in C-PCM water, in PySCF, 7 runs (21 atoms): 56 to 440 s each on 8 vCPUs (AMD EPYC).", "vibrations by B3LYP-D4 in C-PCM water, in PySCF, 10 runs (21 atoms): 293 to 480 s each on 16 vCPUs (AMD EPYC, Intel Xeon).", "def2-TZVPD single points in PySCF, in four functionals in SMD water, and in ωB97M-V also in C-PCM and a vacuum, 21 runs (3 to 21 atoms): 14 to 570 s each on 4 vCPUs (AMD EPYC, Intel Xeon).", "search by a learned potential (OrbMol-v2) plus a model of solvation, 4 runs (3 to 9 atoms): 10 to 204 s each on 4 vCPUs (AMD EPYC).", "relaxation of the lowest candidates by B3LYP-D4 in C-PCM water, in PySCF, 5 runs (3 to 12 atoms): 17 to 133 s each on 4 vCPUs (AMD EPYC, Intel Xeon).", "vibrations by B3LYP-D4 in C-PCM water, in PySCF, 5 runs (3 to 12 atoms): 7 to 235 s each on 4 vCPUs (AMD EPYC, Intel Xeon)."]}